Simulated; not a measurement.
{"formula": "CuAsO3", "space_group": "Pmma", "property": "magnetic ground state among collinear orders", "method": {"name": "r²SCAN+rVV10", "program": "dft", "known_error": "On oxides and halides that come out as metals without a U in our tests, it told rightly whether a magnet has a net moment or is an antiferromagnet in 25 of 44, and gave moments to 32 of 38 that have no magnetic order. Its competing phases and elements may have used any of our builds. Put on one zero, their energies agreed within 0.13 meV per atom in nine of ten, but about one magnetic run in fifty ended in another state."}, "notes": ["The moments are spins alone, and a site's is that within a sphere whose radius is about 0.4 of its atom's shortest bond.", "A label such as O1 counts that element's sites, in the structure's order.", "r²SCAN binds monovalent Cu in oxides too weakly against divalent Cu and the metal, by about 0.1 eV for each Cu atom in our test against measurement. So it makes Cu₂O unstable against CuO and Cu, though the real one is stable.", "Without a U, r²SCAN+rVV10 can turn an insulating oxide or halide with moments into a metal.", "r²SCAN+rVV10 can give a metal moments that are too large, or that the real one lacks, and can choose the wrong order."], "caution": "Some of these results are doubtful; see the notes after them.", "structure": {"cell": {"a": 8.278, "b": 6.479, "c": 4.568}, "sites": [["Cu", "4g", 0, 0.2428, 0], ["As", "2e", 0.25, 0, 0.4761], ["As", "2f", 0.25, 0.5, 0.4217], ["O", "4i", 0.0893, 0, 0.2167], ["O", "4j", 0.0836, 0.5, 0.2065], ["O", "4k", 0.25, 0.2904, 0.6393]], "relaxed_in": "r²SCAN+rVV10", "starting_structure": "a calculated one from the Alexandria database"}, "values": {"magnetic_order": "antiferromagnetic", "kind_of_order_is_decided_in_this_method": true, "net_moment_μB_per_formula_unit": 0.0, "site_moments_μB": {"Cu": [0.57, -0.57], "O1": [0.11, -0.11]}, "list_of_orders_from_another_structure_or_filling": [{"order": "the ground state's order (spins opposed in half of the Cu–Cu pairs at 3.20 Å, none at 4.12 Å and all at 4.69 Å)", "energy_meV_per_magnetic_atom": -7.6}, {"order": "spins opposed in all of the Cu–Cu pairs at 3.20 Å, none at 4.12 Å and none at 4.69 Å (0.4 μB on Cu)", "energy_meV_per_magnetic_atom": -5.6}, {"order": "spins opposed in all of the Cu–Cu pairs at 3.20 Å, none at 4.12 Å and all at 4.69 Å (0.4 μB on Cu)", "energy_meV_per_magnetic_atom": -4.4}, {"order": "spins opposed in all of the Cu–Cu pairs at 3.20 Å, half at 4.12 Å and all at 4.69 Å (0.4 μB on Cu)", "energy_meV_per_magnetic_atom": -2.9}, {"order": "parallel spins (0.4 μB on Cu)", "energy_meV_per_magnetic_atom": 0}]}, "ground_state": {"method": "r²SCAN+rVV10", "program": "dft", "energy_above_hull_meV_per_atom": 122}, "notes_on_the_results": {"notes": ["By their coarse meshes of k-points, the list's energies can be several meV off.", "The runs in the list of orders had another structure, spin state or filling of the orbitals than the ground state, so their energies don't measure the coupling of its spins.", "The crystal's relaxation began in space group Pmma with 10 atoms in the primitive cell, and didn't keep that symmetry.", "Spins are parallel out to 3.15 Å, and opposed in all of the Cu–Cu pairs at 3.33 Å and in none at 4.14 Å. The spins form (011) layers 1.9 Å apart, two up and two down.", "This is the lowest state found from 20 collinear starts. The list's distances and energies, per Cu, are from rougher runs with fewer k-points, on the structure to which parallel spins first relaxed. With the two compared states relaxed and with the full k-points, this state lies 53 meV per Cu below parallel spins. The list leaves out further states, from −2.2 up.", "This order ends lower than in the list, after a relaxation that strains the crystal by up to 2.7% and shifts atoms by up to 0.27 Å.", "Parallel spins gain 134 meV per Cu by a distortion that changes the crystal's symmetry, to which an opposed order led, and the comparison allows for that."]}}